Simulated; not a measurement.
{"formula": "MgGe(SO4)3", "space_group": "R3c", "property": "piezoelectric response", "method": {"name": "r²SCAN, from the Berry phases and stresses of strained cells, the Born charges and the vibrations at Γ, at 0 K", "program": "dft", "known_error": "In our tests of r²SCAN on three crystals like wurtzite, d₃₃ was 2 to 20% from the measured one, and a soft crystal's coefficients, or those whose electrons' and atoms' parts largely cancel, can be much further off."}, "notes": ["The coefficients are the independent ones of one domain, in Voigt's notation, with x along a and y in the plane of a and b. e is for a held strain, and d for a free crystal. Both change sign in the inverted crystal.", "The remaining notes are on the crystal's structure and ground state.", "The gap in r²SCAN is typically 20 to 30% too narrow, by our tests."], "caution": "Some of these results are doubtful; see the notes after them.", "structure": {"cell": {"a": 8.139, "c": 22.682}, "sites": [["Mg", "6a", 0, 0, 0.0018], ["Ge", "6a", 0, 0, 0.2024], ["S", "18b", 0.0625, 0.3688, 0.2724], ["O", "18b", 0.0537, 0.2137, 0.5592], ["O", "18b", 0.0902, 0.207, 0.2543], ["O", "18b", 0.1009, 0.463, 0.6242], ["O", "18b", 0.1988, 0.4431, 0.3247]], "relaxed_in": "r²SCAN", "starting_structure": "a calculated one from the Materials Project"}, "values": {"largest_longitudinal_e_C_per_m2": 0.2, "largest_longitudinal_d_pC_per_N": 3.0, "largest_shear_d_pC_per_N": 5.6, "size_of_hydrostatic_d_pC_per_N": 0.3, "largest_longitudinal_g_mV_m_per_N": 53.2, "largest_thickness_coupling_k2_percent": 0.7, "largest_shear_thickness_coupling_k2_percent": null, "largest_clamped_film_e31f_C_per_m2": 0.25, "largest_harvesting_figure_GPa": 1.1, "e_C_per_m2": {"e15": -0.19, "e22": 0.09, "e31": -0.01, "e33": 0.02}, "d_pC_per_N": {"d15": -4.2, "d22": 1.9, "d31": -0.5, "d33": 0.7}, "elastic_constants_GPa": {"C11": 112, "C12": 31.5, "C13": 88.0, "C33": 154, "C44": 60.7, "C14": -16.4}}, "ground_state": {"method": "r²SCAN", "program": "dft", "energy_above_hull_meV_per_atom": 3, "magnetic_order": "none"}, "notes_on_the_results": {"notes": ["The longitudinal e is largest in size along (x, y, z) = (0.00, −0.88, 0.48), at −0.20 C/m². Of that, +0.05 comes from the electrons with the atoms held, and −0.25 from the atoms' shifts.", "A plate's most nearly longitudinal thickness vibration has a coupling k² of up to 0.7%, with the plate's normal along (x, y, z) = (0.00, −0.94, 0.33). Along it, the static permittivity with the cell held is 6.2, and the stiffness against stretching is 113 GPa. A shear thickness vibration's k² is too unsure to count as a result, since a small error in the forces would change it by more than a quarter.", "In a film that its substrate holds in the plane, the transverse coefficient e₃₁,f, which is the charge on its faces for a stretch in the plane, is up to 0.25 C/m² in size, with the film's normal along (x, y, z) = (0.51, 0.68, 0.53). With that normal, e₃₁,f is +0.25 C/m² for a stretch along (x, y, z) = (0.04, −0.64, 0.77), against +0.09 for one across that. Of the +0.25, −0.08 comes from the electrons with the atoms held, and +0.33 from the atoms' shifts. The harvesting figure e₃₁,f²/ε is up to 1.1 GPa, with the normal along (x, y, z) = (0.51, 0.68, 0.53), where the film's relative permittivity is 6.3.", "In size, the largest longitudinal d is 3.0 pC/N, along (x, y, z) = (0.00, −0.92, 0.40). The largest voltage coefficient g of a plate with electrodes on its faces, which is d over the free crystal's permittivity, both along its normal, is 53.2 mV m/N, along (x, y, z) = (0.00, −0.92, 0.39). The largest shear coefficient of any cut is 5.6 pC/N in size, with the field along a, and the shear in a plane that contains the field. The hydrostatic coefficient, which is the polarisation that an equal pressure on all sides gives, is 0.3 pC/N in size. For a field along the polar axis, in whichever sense gives the larger result, the least of the three principal strain coefficients is −0.5 pC/N. That is no further from zero than its error of 0.8 pC/N, so its sign isn't settled.", "Those oversensitive figures came out as follows: the shear k² 1.6%.", "The remaining notes are on the crystal's structure and ground state.", "The crystal's relaxation moved far from the starting structure."]}, "run_times": {"this_property": ["r²SCAN DFPT Γ-point phonons, permittivity and Born charges with their ground state (34 atoms, 25 k-points, further k-points of its own for the field's response): 91 s on 16 vCPUs (AMD EPYC).", "r²SCAN single point with Berry-phase polarisation, 5 runs (34 atoms, 3×3×3 k-mesh): 13 to 21 s each on 4 vCPUs (AMD EPYC), summing to 93 s.", "Together these used 30 vCPU-minutes."]}}